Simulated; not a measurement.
{"formula": "Y6Pd2Ag", "space_group": "Immm", "property": "plasma frequency and Fermi velocity", "method": {"name": "r²SCAN", "program": "The DFT code and BoltzTraP2 26.3.1", "known_error": "In our tests on 28 metals, its plasma frequencies missed the measured ones by 13% in the median and were mostly too high, most of all in the magnets Fe and FeSn, at 1.7 and 2.6 times the measured."}, "notes": ["BoltzTraP2 interpolated the bands from 1530 irreducible k-points. The sums over the Fermi surface are at 300 K, without spin–orbit coupling. The plasma frequency is Drude's, unscreened. All electrons are taken to have one mean free path λ, which isn't calculated. Correlations that make electrons heavier are left out."], "values": {"plasma_frequency_eV": 1.34, "rms_fermi_velocity_1e5_m_per_s": 1.34, "resistivity_times_mean_free_path_1e-16_ohm_m2": 41.7, "lowest_plasma_frequency_eV": 1.13, "highest_plasma_frequency_eV": 1.63, "resistivity_times_mean_free_path_along_best_axis_1e-16_ohm_m2": 30.9, "resistivity_times_mean_free_path_along_worst_axis_1e-16_ohm_m2": 52.1}, "structure": {"cell": {"a": 9.47, "b": 9.743, "c": 10.259}, "sites": [["Y", "8l", 0, 0.31, 0.2391], ["Y", "8m", 0.1992, 0, 0.1705], ["Y", "8n", 0.2852, 0.321, 0], ["Pd", "4g", 0, 0.1579, 0], ["Pd", "4i", 0, 0, 0.3674], ["Ag", "2b", 0, 0.5, 0.5], ["Ag", "2d", 0.5, 0, 0.5]], "relaxed_in": "r²SCAN", "starting_structure": "a calculated one from the Alexandria database"}, "ground_state": {"method": "r²SCAN", "program": "dft", "energy_above_hull_meV_per_atom": 20, "magnetic_order": "none"}, "notes_on_the_results": {"notes": ["The plasma frequency is 1.63 eV along a, 1.19 along c and 1.13 along b, with a root mean square of 1.34. On their own k-mesh, these sums have 0.99 states per eV and atom at the Fermi level.", "The resistivity times λ is 30.9 × 10⁻¹⁶ Ω m² along a, 49.1 along c and 52.1 along b, with a harmonic mean of 41.7."]}, "run_times": {"this_property": ["r²SCAN single point with band energies, 10 runs (18 atoms, 96 k-points): from 16 s (bands at 89 k-points) to 2.5 min (bands at 320 k-points) on 16 vCPUs, summing to 11 min.", "BoltzTraP2, band interpolation and Boltzmann transport, 5 runs (18 atoms): from 2 s (11 bands, 38 irreducible k-points) to 17 s (11 bands, 1,530 irreducible k-points) on 4 vCPUs (AMD EPYC), summing to 28 s.", "Together these used 3.0 vCPU-hours."]}}